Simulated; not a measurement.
{"series": "CH3CH(CH3)NC(CH3)NC(CH)CH3*, on the clean faces of conductors", "what_changes": "the face", "about": "These values are gathered from the members' own records, and the series may have further members that aren't given here. A pair of members is compared in the methods that have both. The methods disagree on it if two put it in opposite orders, each by more than any stated margin, and it's otherwise too close to tell if one is within that margin. Signs are counted likewise. A percentage is null where the mean size is within the margin. Agreement between methods doesn't show that they're right.", "quantities": [{"quantity": "the energy of 8 CH4(g) + 2 NH3(g) → CH3CH(CH3)NC(CH3)NC(CH)CH3* + 12 H2(g), in eV", "methods_and_checks": ["Plane-wave PAW DFT. rev-vdW-DF2 made the structures and vibrations, from starts that learned potentials proposed, and r²SCAN+rVV10, optB88-vdW and RPBE are single points on those structures. optB88-vdW is close kin to rev-vdW-DF2, so their agreement shows little, and RPBE has no dispersion, so it binds large fragments too weakly. A star marks what is adsorbed. Each fragment is alone in its cell on a clean face, where a film that grows is crowded and rough. Energies are electronic, with no zero-point energy unless they say so. Against 9 binding energies of H, O and small molecules on Ru, Rh and Ir, derived from measurements, the mean absolute error was 0.33 eV (29% of the mean size) in rev-vdW-DF2, 0.49 (43%) in r²SCAN+rVV10, 0.33 (29%) in optB88-vdW and 0.29 (25%) in RPBE. In rev-vdW-DF2, all of them were too strong. RPBE's error is mostly that of NH₃ and two alkanes, which it binds too weakly or not at all. In rev-vdW-DF2, 7 differences between them of over 0.2 eV (0.61 on average) were 25% off, and 100% had the right sign. So rev-vdW-DF2 missed our pass mark (0.2 eV and 25%, with differences under 50% off and 85% right in sign). Trends between faces are barely tested. No measured case had a halogen, a precursor or a large ligand, or was on Mo or a compound."], "members": [{"member": "CoSi(100)", "rev-vdW-DF2": 6.35, "r²SCAN+rVV10": 7.19, "optB88-vdW": 6.28, "RPBE": 10.08}, {"member": "NiAl(110)", "rev-vdW-DF2": 6.53, "r²SCAN+rVV10": 7.36, "optB88-vdW": 6.34, "RPBE": 9.96}], "agreement": {"margin": 0.05, "all methods but RPBE": {"on_each_member's_sign": {"agree": 2, "disagree": 0}, "on_each_pair's_order": {"agree": 1, "disagree": 0}}, "all methods": {"on_each_member's_sign": {"agree": 2, "disagree": 0}, "on_each_pair's_order": {"agree": 0, "disagree": 1}}, "r²SCAN+rVV10 against rev-vdW-DF2": {"on_each_member's_sign": {"agree": 2, "disagree": 0}, "on_each_pair's_order": {"agree": 1, "disagree": 0}, "mean_difference": 0.835, "mean_absolute_difference_as_percent_of_the_mean_size": 13.0, "mean_absolute_difference_in_changes_between_members_as_percent_of_their_mean_size": 5.6}, "optB88-vdW against rev-vdW-DF2": {"on_each_member's_sign": {"agree": 2, "disagree": 0}, "on_each_pair's_order": {"agree": 1, "disagree": 0}, "mean_difference": -0.13, "mean_absolute_difference_as_percent_of_the_mean_size": 2.0, "mean_absolute_difference_in_changes_between_members_as_percent_of_their_mean_size": 66.7}, "RPBE against rev-vdW-DF2": {"on_each_member's_sign": {"agree": 2, "disagree": 0}, "on_each_pair's_order": {"agree": 0, "disagree": 1}, "mean_difference": 3.58, "mean_absolute_difference_as_percent_of_the_mean_size": 55.6, "mean_absolute_difference_in_changes_between_members_as_percent_of_their_mean_size": 166.7}}}]}